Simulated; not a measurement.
{"formula": "RbUPuO6", "space_group": "C2/m", "property": "band gap", "method": {"name": "HSE06, without phonons or spin–orbit coupling", "program": "dft", "known_error": "We have no test on such magnets, and in our tests on four magnetic dioxides of actinides HSE06 missed the measured gap by 0.3 eV on average."}, "notes": ["The least direct gap is taken within one spin.", "Spin–orbit coupling, which is left out, splits a partly filled f shell, and may change this gap markedly.", "Coordinates of k are in the reciprocal axes of the conventional cell.", "The remaining notes are on the crystal's structure and ground state.", "A partly filled 5f shell has several states in r²SCAN, and a calculation can end in one that is up to 0.1 eV per atom above the lowest, with another gap and another ranking of the magnetic orders. An order of the 5f electrons can distort a crystal far more here than it really does: in our tests it strained a cubic one by 3.5%.", "r²SCAN puts the filled 5f levels of plutonium too high and the empty ones too low, so the real gap may be much wider than r²SCAN's, as it was by 1.5 to 2 eV in our tests of three dioxides.", "r²SCAN can choose the wrong magnetic order, or give one to a crystal that really has none."], "caution": "The crystal's structure or ground state is in some doubt; see the notes after the results.", "structure": {"cell": {"a": 13.687, "b": 7.767, "c": 7.972, "beta": 125.37}, "sites": [["Rb", "4i", 0.4, 0, 0.6707], ["U", "2a", 0, 0, 0], ["U", "2c", 0, 0, 0.5], ["Pu", "4e", 0.25, 0.25, 0], ["O", "4i", 0.063, 0, 0.2998], ["O", "4i", 0.3192, 0, 0.0676], ["O", "8j", 0.1204, 0.1851, 0.6743], ["O", "8j", 0.1233, 0.1946, 0.0612]], "relaxed_in": "r²SCAN", "starting_structure": "a calculated one from the Alexandria database"}, "values": {"band_gap_eV": 2.55, "gap_type": "indirect", "valence_top_at": "zone-boundary point k = (1, 0, 0)", "conduction_bottom_at": "Γ", "least_direct_gap_eV": 2.58, "least_direct_gap_at": "Γ", "band_gap_with_spin_orbit_eV": null}, "ground_state": {"method": "r²SCAN", "program": "dft", "energy_above_hull_meV_per_atom": 80, "band_gap_eV": 1.17, "band_gap_with_spin_orbit_eV": 1.02, "magnetic_order": "ferromagnetic", "kind_of_order_is_decided_in_this_method": false}, "notes_on_the_results": {"notes": ["Both edges belong to the majority spin.", "HSE06 with spin–orbit coupling isn't set up here for magnets. The change that the coupling makes in r²SCAN would leave a gap of 2.40 eV, but what it does to this partly filled shell there needn't hold in HSE06.", "The remaining notes are on the crystal's structure and ground state.", "The crystal's relaxation began in space group Imma with 18 atoms in the primitive cell, and didn't keep that symmetry.", "The ground state's moments on plutonium are the spins alone, without the orbital moments that spin–orbit coupling brings. The real moments on plutonium, and their order, may be quite different, or they may vanish."]}, "run_times": {"this_property": ["HSE06 single point with band energies, 2 runs (18 atoms, 3×3×3 k-mesh, bands at 6 k-points, spin-polarised): 11 to 14 min each on 16 vCPUs (Intel Xeon).", "PBEsol+U single point, 2 runs (18 atoms, 2×2×2 k-mesh, spin-polarised): 37 to 59 s each on 4 vCPUs (Intel Xeon).", "PBEsol+U search for the lowest filling of the orbitals (18 atoms, 2×2×2 k-mesh, spin-polarised, light settings): 4.3 min on 4 vCPUs (Intel Xeon).", "Together these used 6.9 vCPU-hours."]}}